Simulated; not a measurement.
{"formula": "LiPb2Br4Cl", "space_group": "C2/m", "property": "band gap", "method": {"name": "HSE06, without phonons or spin–orbit coupling, but for the values that name the coupling", "program": "dft", "known_error": "In our tests on ten halides of Tl or Pb, HSE06 without spin–orbit coupling missed the measured gap by 0.3 eV on average, either way."}, "notes": ["The change that spin–orbit coupling makes to the gap is from HSE06 made self-consistent with it.", "In our tests on five halides of Tl or Pb, HSE06's gap with the coupling was 0.4 to 1.0 eV narrower than the measured one.", "Coordinates of k are in the reciprocal axes of the conventional cell."], "values": {"band_gap_eV": 3.73, "gap_type": "indirect", "valence_top_at": "Γ", "conduction_bottom_at": "zone-boundary point k = (1, 0, 0)", "least_direct_gap_eV": 3.92, "least_direct_gap_at": "zone-boundary point k = (1, 0, 0)", "band_gap_with_spin_orbit_eV": 3.11, "least_direct_gap_with_spin_orbit_eV": 3.31}, "structure": {"cell": {"a": 12.785, "b": 4.127, "c": 8.865, "beta": 114.58}, "sites": [["Li", "2a", 0, 0, 0], ["Pb", "4i", 0.1774, 0, 0.7063], ["Br", "4i", 0.1584, 0, 0.3138], ["Br", "4i", 0.3792, 0, 0.0606], ["Cl", "2d", 0, 0.5, 0.5]], "relaxed_in": "r²SCAN+rVV10", "starting_structure": "a calculated one from the Alexandria database"}, "ground_state": {"method": "r²SCAN+rVV10", "program": "dft", "energy_above_hull_meV_per_atom": 24, "band_gap_eV": 3.25, "band_gap_with_spin_orbit_eV": 2.62, "magnetic_order": "none"}, "run_times": {"this_property": ["HSE06 single point with band energies (8 atoms, 30 k-points, bands at 6 k-points): 10 s on 16 vCPUs (Intel Xeon).", "HSE06 single point (8 atoms, 24 k-points): 8 s on 16 vCPUs (AMD EPYC).", "HSE06+SOC single point (8 atoms, 24 k-points): 24 s on 16 vCPUs (Intel Xeon).", "Together these used 11 vCPU-minutes."]}}